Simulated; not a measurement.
{"formula": "Mn2Co3IrGa2", "space_group": "P-4m2", "property": "magnetic ground state among collinear orders", "method": {"name": "r²SCAN", "program": "dft", "known_error": "On metals of V to Ni other than oxides and halides in our tests, it told rightly whether a magnet has a net moment or is an antiferromagnet in 82 of 96, made strong magnets' net moments 14% too large on average, and gave moments to 13 of 22 that have no magnetic order. Its competing phases and elements may have used any of our builds. Put on one zero, their energies agreed within 0.13 meV per atom in nine of ten, but about one magnetic run in fifty ended in another state."}, "notes": ["The moments are spins alone, and a site's is that within a sphere whose radius is about 0.4 of its atom's shortest bond.", "A label such as Co1 counts that element's sites, in the structure's order.", "The values with spin–orbit coupling rest on a further run, with no atom moved and the spins started along c. All the others leave it out.", "The polarisation is averaged over about 0.1 eV.", "Moments that are too large can reverse the polarisation's sign, as they do in iron.", "r²SCAN puts the magnetic metals Cr, Fe and Co too low in energy beside many of their compounds, so one that has been made can seem unstable, most of all where that element is among its competing phases.", "In our tests r²SCAN made most magnetic metals' net moments too large, a few by over half. A weak moment can be several times too large, and even a large one may not be real."], "caution": "Some of these results are doubtful; see the notes after them.", "structure": {"cell": {"a": 4.101, "c": 5.79}, "sites": [["Mn", "2g", 0, 0.5, 0.2392], ["Co", "1a", 0, 0, 0], ["Co", "1b", 0.5, 0.5, 0], ["Co", "1c", 0.5, 0.5, 0.5], ["Ir", "1d", 0, 0, 0.5], ["Ga", "2g", 0, 0.5, 0.762]], "relaxed_in": "r²SCAN", "starting_structure": "a calculated one from the Open Quantum Materials Database"}, "values": {"magnetic_order": "ferromagnetic", "kind_of_order_is_decided_in_this_method": true, "net_moment_μB_per_formula_unit": 8.93, "magnetisation_T": 1.07, "site_moments_μB": {"Mn": 3.12, "Co1": 1.07, "Co2": 1.07, "Co3": 1.13, "Ga": -0.06}, "spin_polarisation_at_fermi_level_percent": 17, "with_spin_orbit": {"sizes_of_spin_moments_μB": {"Mn": 3.12, "Co": 1.1}, "net_spin_moment_μB_per_formula_unit": 8.97}, "without_it_on_the_same_k_points": {"sizes_of_spin_moments_μB": {"Mn": 3.12, "Co": 1.1}, "net_spin_moment_μB_per_formula_unit": 8.96}, "list_of_orders": [{"order": "parallel spins", "energy_meV_per_magnetic_atom": 0}, {"order": "spins opposed in none of the Co1–Mn pairs at 2.47 Å, all of the Co3–Mn pairs at 2.55 Å and all of the Co2–Co3 pairs at 2.89 Å (1.3 μB on Co)", "energy_meV_per_magnetic_atom": 58}, {"order": "spins opposed in half of the Co1–Mn pairs at 2.47 Å, half of the Co3–Mn pairs at 2.55 Å and none of the Co2–Co3 pairs at 2.89 Å", "energy_meV_per_magnetic_atom": 105}]}, "ground_state": {"method": "r²SCAN", "program": "dft", "energy_above_hull_meV_per_atom": 12}, "notes_on_the_results": {"notes": ["By their coarse meshes of k-points, the list's energies can be several meV off.", "This is the lowest state found from 12 collinear starts. The list's distances and energies, per Mn or Co atom, are from rougher runs with fewer k-points, on the structure relaxed from parallel spins. The list leaves out further states, from +106 up."]}}